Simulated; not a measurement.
{"formula": "Cs2AgF4", "space_group": "I4/mmm", "property": "electronic permittivity and Born charges", "method": {"name": "HSE06 perturbation theory, with the ions held, on the structure from r²SCAN, in its magnetic order", "program": "dft", "known_error": "In our tests of HSE06 on 15 magnetic insulators, beside four in which it gave no value or didn't finish, the electronic permittivity was typically 6% from the measured one, and no crystal's mean error was much over 10%, except in two compounds of Eu, whose values were 20 and 51% too high, but no tested crystal had a moment on a 4d or 5d metal."}, "notes": ["HSE06, or a U, can also open a gap in a crystal that is really a metal, and an insulator's response then doesn't apply to it.", "The indices and the reflectance, at normal incidence, hold well below the gap and above the vibrations, and the polarisability is by Clausius and Mossotti's relation. A single permittivity is a mean over directions, and the single index and the reflectance follow from the mean electronic permittivity. The principal indices are listed lowest first, and the birefringence is their spread.", "Tensors have x along a and y in the plane of a and b, and a Born tensor is that of the atom at its site's listed position, with a row for each direction of the field. An element's sites are numbered in the structure's order.", "The structure's stability wasn't tested in HSE06.", "The remaining notes are on the crystal's structure and ground state.", "A real form can lie above another if it is made at high pressure or temperature. DFT can also misrank two forms, as r²SCAN puts rutile above anatase, and hcp Co above bcc.", "Without a U, r²SCAN can turn an insulating oxide or halide with moments into a metal.", "r²SCAN can give a metal moments that are too large, or that the real one lacks, and can choose the wrong order."], "caution": "Some of these results are doubtful; see the notes after them.", "structure": {"cell": {"a": 4.501, "c": 14.425}, "sites": [["Cs", "4e", 0, 0, 0.3564], ["Ag", "2a", 0, 0, 0], ["F", "4c", 0, 0.5, 0], ["F", "4e", 0, 0, 0.1485]], "relaxed_in": "r²SCAN", "starting_structure": "a calculated one from the Materials Project"}, "values": {"electronic_permittivity": 2.75, "refractive_index": 1.66, "principal_refractive_indices": [1.655, 1.655, 1.664], "birefringence": 0.009, "reflectance_below_the_gap": 0.061, "electronic_polarisability_Å3_per_formula_unit": 12.9, "electronic_permittivity_tensor": [[2.74, 0, 0], [0, 2.74, 0], [0, 0, 2.77]], "born_charges_e": [{"site": "Cs", "mean": 1.35, "tensor": [[1.31, 0, 0], [0, 1.31, 0], [0, 0, 1.41]]}, {"site": "Ag", "mean": 2.28, "tensor": [[2.26, 0, 0], [0, 2.26, 0], [0, 0, 2.33]]}, {"site": "F1", "mean": -1.28, "tensor": [[-1.16, 0, 0], [0, -1.9, 0], [0, 0, -0.79]]}, {"site": "F2", "mean": -1.21, "tensor": [[-0.92, 0, 0], [0, -0.92, 0], [0, 0, -1.78]]}]}, "ground_state": {"method": "r²SCAN", "program": "dft", "energy_above_hull_meV_per_atom": 12, "magnetic_order": "ferromagnetic", "kind_of_order_is_decided_in_this_method": false}, "notes_on_the_results": {"notes": ["The crystal has no gap in r²SCAN, and a separate run found one of 0.32 eV in HSE06.", "Where the gap without exact exchange is narrow or closed, as it is here, HSE06's electronic permittivity can be far off.", "The remaining notes are on the crystal's structure and ground state.", "The crystal lies 12 meV per atom above another structure of this formula, one from the Materials Project in space group Cmce.", "The magnetic order is undecided, since the lowest states are too close to rank with confidence.", "The Ag ions lie on a symmetry axis and, by a rough count from the net moment, may have their d level partly filled, and no run started from a Jahn–Teller distortion that alternates from ion to ion. So r²SCAN could have missed a gap that needs such a distortion, or an order of the orbitals or charges."]}, "run_times": {"this_property": ["HSE06 single point (7 atoms, 75 k-points, spin-polarised): 32 s on 16 vCPUs (Intel Xeon).", "HSE06 DFPT permittivity and Born charges with their ground state (7 atoms, 75 k-points, further k-points of its own for the field's response, spin-polarised): 6.2 min on 32 vCPUs (Intel Xeon).", "Together these used 3.4 vCPU-hours."]}}